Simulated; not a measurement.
{"formula": "La2MgPt2Zn3", "space_group": "Cm", "property": "relaxed structure and formation energy", "method": {"name": "r²SCAN", "program": "our DFT code", "known_error": "On alloys and other crystals with few anions or none in our tests, it missed measured formation enthalpies by 0.05 eV per atom and volumes by 1.5% on average. Its competing phases and elements may have used any of our builds. Put on one zero, their energies agreed within 0.13 meV per atom in nine of ten, but about one magnetic run in fifty ended in another state."}, "notes": ["A learned potential took the relaxation's first steps, and DFT finished it. No distortion of lower symmetry was looked for, except any that an order of spins or orbitals brings, so the crystal may be unstable against one.", "The values with spin–orbit coupling rest on a further run, with no atom moved. All the others leave it out. In our tests on six compounds, our DFT code and VASP differed by 0.01 eV per atom on average in the coupling's effect on the formation energy.", "The hull is built from a list of measured and predicted phases of these elements, in the same method. Most of those were relaxed by a learned potential and then loosely by DFT, which in a few left the potential's cell as it was.", "In our tests the cohesive energies of 22 transition metals missed by 0.4 eV per atom on average, and a compound carries its elements' errors in proportion.", "The states at the Fermi level are averaged over about 0.1 eV.", "A label such as La1 counts that element's sites, in the structure's order.", "The formation energy is relative to double hcp La, hcp Mg, fcc Pt and hcp Zn.", "Our list of phases has no other structure of this formula, so none was compared."], "structure": {"cell": {"a": 10.156, "b": 4.228, "c": 7.792, "beta": 90.8}, "sites": [["La", "2a", 0, 0, 0], ["La", "2a", 0.1301, 0, 0.522], ["Mg", "2a", 0.4068, 0, 0.3138], ["Pt", "2a", 0.2821, 0, 0.004], ["Pt", "2a", 0.8451, 0, 0.5169], ["Zn", "2a", 0.414, 0, 0.7075], ["Zn", "2a", 0.7148, 0, 0.2086], ["Zn", "2a", 0.7163, 0, 0.817]], "relaxed_in": "r²SCAN", "before_relaxation": {"source": "a calculated one from the Open Quantum Materials Database", "space_group": "Cm", "cell": {"a": 10.152, "b": 4.225, "c": 7.898, "beta": 90.76}, "sites": [["La", "2a", 0, 0, 0], ["La", "2a", 0.1316, 0, 0.5223], ["Mg", "2a", 0.4093, 0, 0.3127], ["Pt", "2a", 0.2844, 0, 0.005], ["Pt", "2a", 0.8455, 0, 0.5156], ["Zn", "2a", 0.4175, 0, 0.708], ["Zn", "2a", 0.7131, 0, 0.2097], ["Zn", "2a", 0.716, 0, 0.8151]]}}, "values": {"formation_energy_eV_per_atom": -0.766, "energy_above_hull_meV_per_atom": 24, "cohesive_energy_eV_per_atom": 3.94, "band_gap_eV": 0.0, "states_at_fermi_level_per_eV_per_atom": 0.42, "unenhanced_sommerfeld_coefficient_mJ_per_K2_per_mol_of_atoms": 0.99, "density_g_per_cm3": 8.82, "volume_Å3_per_atom": 20.91, "magnetic_order": "none", "formation_energy_with_spin_orbit_eV_per_atom": -0.751, "band_gap_with_spin_orbit_eV": 0.0, "states_at_fermi_level_with_spin_orbit_per_eV_per_atom": 0.41, "dimensions_of_bonding": 3, "is_polar": true, "nearest_neighbours_Å": {"Pt–Zn": 2.65, "Mg–Pt": 2.71, "La–Pt": 2.87}, "neighbours": {"La1": "3 Pt (1 at 2.87 and 2 at 3.06 Å), 8 Zn at 3.20 to 3.43 Å, 2 Mg at 3.38 Å and 1 La at 3.97 Å", "La2": "3 Pt (1 at 2.89 and 2 at 3.04 Å), 7 Zn at 3.21 to 3.39 Å, 3 Mg (1 at 3.26 and 2 at 3.48 Å) and 1 La at 3.97 Å", "Mg": "3 Pt (1 at 2.71 and 2 at 2.72 Å), 4 Zn (2 at 2.98, 1 at 3.07 and 1 at 3.25 Å) and 5 La (1 at 3.26, 2 at 3.38 and 2 at 3.48 Å)", "Pt1": "5 Zn (2 at 2.65, 1 at 2.69 and 2 at 2.74 Å), 1 Mg at 2.71 Å and 3 La (1 at 2.87 and 2 at 3.06 Å)", "Pt2": "4 Zn (2 at 2.67, 1 at 2.70 and 1 at 2.73 Å), 2 Mg at 2.72 Å and 3 La (1 at 2.89 and 2 at 3.04 Å)", "Zn1": "3 Pt (2 at 2.67 and 1 at 2.69 Å), 3 Zn (2 at 3.05 and 1 at 3.17 Å), 1 Mg at 3.07 Å and 5 La (1 at 3.21, 2 at 3.22 and 2 at 3.39 Å)", "Zn2": "3 Pt (1 at 2.73 and 2 at 2.74 Å), 3 Mg (2 at 2.98 and 1 at 3.25 Å), 1 Zn at 3.05 Å and 5 La (1 at 3.34, 2 at 3.35 and 2 at 3.43 Å)", "Zn3": "3 Pt (2 at 2.65 and 1 at 2.70 Å), 4 Zn (3 at 3.05 and 1 at 3.17 Å) and 5 La (1 at 3.20, 2 at 3.23 and 2 at 3.38 Å)"}, "lowest_mixture_of_other_formulas": [{"formula": "LaPtZn", "space_group": "Pnma", "share_of_atoms": 0.525, "formation_energy_eV_per_atom": -0.972, "structure_is_by_analogy": true}, {"formula": "LaZn4", "space_group": "Cmcm", "share_of_atoms": 0.25, "formation_energy_eV_per_atom": -0.372, "structure_is_from": "the Materials Project"}, {"formula": "LaMg5Pt3", "space_group": "Pnma", "share_of_atoms": 0.225, "formation_energy_eV_per_atom": -0.831, "structure_is_by_analogy": true}], "energy_above_that_mixture_meV_per_atom": 24}, "notes_on_the_results": {"notes": ["No lower state came from starting with parallel or opposed spins."]}, "run_times": {"relaxation_and_ground_state": ["The learned potential PET-MAD, first guess at the structure, which DFT may not use (8 atoms): 12 s on 4 vCPUs (AMD EPYC).", "Our DFT code, r²SCAN single point, 4 runs (8 atoms): from 14 s to 15 s (both of those: 240 k-points, light settings) on 4 vCPUs (AMD EPYC), summing to 59 s.", "Our DFT code, r²SCAN single point, 9 runs: from 11 s (8 atoms, 225 k-points, spin-polarised, light settings) to 46 s (16 atoms, 120 k-points, spin-polarised, light settings) on 16 vCPUs (AMD EPYC), summing to 3.3 min.", "Our DFT code, r²SCAN relaxation, 2 runs (8 atoms): 24 s (240 k-points, 7 steps) and 32 s (540 k-points, 6 steps) on 16 vCPUs (AMD EPYC).", "Our DFT code, r²SCAN single point with band energies (8 atoms, 288 k-points, bands at 377 k-points): 19 s on 16 vCPUs (AMD EPYC).", "Our DFT code, r²SCAN single point with density of states (8 atoms, 108 k-points, 864-point k-mesh for the density of states): 15 s on 16 vCPUs (AMD EPYC).", "Our DFT code, r²SCAN+SOC single point with density of states (8 atoms, 108 k-points, 864-point k-mesh for the density of states): 47 s on 16 vCPUs (AMD EPYC).", "Together these used 94 vCPU-minutes."]}}